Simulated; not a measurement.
{"formula": "C16H16HgN2O8S2", "space_group": "P-1", "property": "spin–orbit splittings at the band edges", "method": {"name": "r²SCAN with spin–orbit coupling", "program": "dft", "known_error": "In our tests on 11 semiconductors with no atom heavier than tellurium, r²SCAN's split-off energies were typically 5% under the measured ones (in Carrier and Wei, arXiv:cond-mat/0403409), while its gaps are usually too narrow, and its spin splittings have had only one test against measurement (Sakano et al., arXiv:1205.3005)."}, "notes": ["The bands, and so the gap, were made self-consistent with spin–orbit coupling, with no atom moved.", "The crystal has an inversion, which with time reversal keeps every level twofold, so no band's spins are split.", "Coordinates of k are in the reciprocal axes of the conventional cell.", "The remaining notes are on the crystal's structure and ground state.", "In a crystal of molecules, the gap in r²SCAN+rVV10 was typically 35 to 45% narrower than by G₀W₀ in our tests."], "values": {"r²SCAN_gap_without_the_coupling_eV": 2.57, "r²SCAN_gap_with_the_coupling_eV": 2.56, "valence_top_at": "zone-boundary point k = (0.5, 0.5, 0.5)", "conduction_bottom_at": "near k = (0.02, −0.29, 0.17)", "valence_spin_splitting_meV": 0, "valence_spin_splitting_coefficient_α_eV_Å": 0, "conduction_spin_splitting_meV": 0, "conduction_spin_splitting_coefficient_α_eV_Å": 0}, "structure": {"cell": {"a": 7.587, "b": 8.183, "c": 7.906, "alpha": 78.08, "beta": 70.83, "gamma": 85.08}, "sites": [["N", "2i", 0.0692, 0.8266, 0.6736], ["H", "2i", 0.0467, 0.4018, 0.8422], ["H", "2i", 0.0638, 0.3186, 0.6435], ["H", "2i", 0.0961, 0.5152, 0.2972], ["H", "2i", 0.2199, 0.4579, 0.0265], ["H", "2i", 0.2983, 0.1864, 0.4573], ["H", "2i", 0.3203, 0.4893, 0.4677], ["H", "2i", 0.394, 0.9561, 0.3412], ["H", "2i", 0.4323, 0.3401, 0.7754], ["Hg", "1a", 0, 0, 0], ["C", "2i", 0.0284, 0.627, 0.2437], ["C", "2i", 0.3216, 0.5386, 0.9198], ["C", "2i", 0.335, 0.7052, 0.9267], ["C", "2i", 0.4033, 0.2665, 0.3533], ["C", "2i", 0.4162, 0.4329, 0.3592], ["C", "2i", 0.4448, 0.471, 0.7766], ["C", "2i", 0.4724, 0.8054, 0.7873], ["C", "2i", 0.4878, 0.9843, 0.7735], ["O", "2i", 0.0511, 0.2298, 0.1758], ["O", "2i", 0.121, 0.7444, 0.5501], ["O", "2i", 0.137, 0.9683, 0.6516], ["O", "2i", 0.3785, 0.0676, 0.8764], ["S", "2i", 0.196, 0.7874, 0.1201]], "relaxed_in": "r²SCAN+rVV10", "starting_structure": "a measured one from the Crystallography Open Database"}, "ground_state": {"method": "r²SCAN+rVV10", "program": "dft", "energy_above_hull_meV_per_atom": 429, "magnetic_order": "none"}, "notes_on_the_results": {"notes": ["Without the coupling, neither edge is a threefold level that lies clear of the other bands, so no split-off energy is given.", "The remaining notes are on the crystal's structure and ground state.", "Its volume ends 6% smaller than in the measured structure from which it began. The calculation leaves out thermal and zero-point expansion."]}, "run_times": {"this_property": ["r²SCAN single point, 2 runs (45 atoms): 8 s (3×3×3 k-mesh) and 18 s (96 k-points) on 16 vCPUs (Intel Xeon).", "r²SCAN single point with band energies, 3 runs (45 atoms, 3×3×3 k-mesh): from 10 s (bands at 30 k-points) to 33 s (bands at 114 k-points) on 16 vCPUs (Intel Xeon), summing to 56 s.", "r²SCAN+SOC single point with band energies (45 atoms, 3×3×3 k-mesh, with a search for the band edges over many further k-points): 38 s on 16 vCPUs (Intel Xeon).", "Together these used 32 vCPU-minutes."]}}